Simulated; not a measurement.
{"formula": "NbI2Br2", "space_group": "Immm", "property": "spin–orbit splittings at the band edges", "method": {"name": "r²SCAN with spin–orbit coupling", "program": "dft", "known_error": "In our tests on 11 semiconductors with no atom heavier than tellurium, r²SCAN's split-off energies were typically 5% under the measured ones (in Carrier and Wei, arXiv:cond-mat/0403409), while its gaps are usually too narrow, and its spin splittings have had only one test against measurement (Sakano et al., arXiv:1205.3005)."}, "notes": ["The bands, and so the gap, were made self-consistent with spin–orbit coupling, with no atom moved.", "The crystal has an inversion, which with time reversal keeps every level twofold, so no band's spins are split.", "Coordinates of k are in the reciprocal axes of the conventional cell."], "caution": "The crystal's structure or ground state is in some doubt; see the notes after the results.", "values": {"r²SCAN_gap_without_the_coupling_eV": 1.05, "r²SCAN_gap_with_the_coupling_eV": 1.0, "valence_top_at": "near k = (0.12, 0, 0.29)", "conduction_bottom_at": "near k = (0, 0.08, 0)", "valence_spin_splitting_meV": 0, "valence_spin_splitting_coefficient_α_eV_Å": 0, "conduction_spin_splitting_meV": 0, "conduction_spin_splitting_coefficient_α_eV_Å": 0}, "structure": {"cell": {"a": 7.612, "b": 8.548, "c": 10.008}, "sites": [["Nb", "4e", 0.2105, 0, 0], ["I", "4i", 0, 0, 0.2241], ["I", "4j", 0.5, 0, 0.1922], ["Br", "8n", 0.2377, 0.2887, 0]], "relaxed_in": "r²SCAN+rVV10", "starting_structure": "a calculated one from the Open Quantum Materials Database"}, "ground_state": {"method": "r²SCAN+rVV10", "program": "dft", "energy_above_hull_meV_per_atom": 0, "magnetic_order": "none"}, "notes_on_the_results": {"notes": ["Without the coupling, neither edge is a threefold level that lies clear of the other bands, so no split-off energy is given.", "The remaining notes are on the crystal's structure and ground state.", "At its size, the gap in r²SCAN+rVV10 is typically 20 to 40% too narrow, by our tests, and can be under half the real one."]}, "run_times": {"this_property": ["r²SCAN single point, 2 runs (10 atoms): 8 s (3×3×3 k-mesh) and 18 s (5×5×5 k-mesh) on 4 vCPUs (Intel Xeon).", "r²SCAN single point with band energies, 3 runs (10 atoms, 3×3×3 k-mesh): from 11 s (bands at 7 k-points) to 26 s (bands at 55 k-points) on 4 vCPUs (Intel Xeon), summing to 52 s.", "r²SCAN+SOC single point with band energies (10 atoms, 3×3×3 k-mesh, with a search for the band edges over many further k-points): 6 s on 16 vCPUs (AMD EPYC).", "Together these used 6.8 vCPU-minutes."]}}